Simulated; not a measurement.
{"material": "ZnO with S on 2.08% of the anion sites, stress-free", "series": ["ZnO with n S on anion sites, in a cell of 48 formula units, stress-free: the number n changes"], "method": "Plane-wave PAW DFT in our DFT code, with static nuclei, in a neutral periodic cell of 48 formula units, Zn48O47S. Structures were searched with the learned potential PET-MAD, which also proposed the steps, and relaxed on r²SCAN+rVV10's forces at the k-point (¼, ¼, ¼). Values in r²SCAN, PBEsol and LDA are each relaxed again in that functional, on its own lattice, and HSE06's are single points on the r²SCAN+rVV10 structures. Energies, gaps and charges are taken on four k-points that include Γ, after a search for lower electronic states, which also tries spin in the main method, and in the others if the gap is narrow. A gap is between the last filled and the first empty level there, a defect's included. The smooth cutoff is centred at 570 eV, or 510 eV in HSE06. The cell's size and c/a are free, and it keeps its hexagonal or cubic shape. Coordinations are Hoppe's effective ones, with their weighted bond lengths. PET-MAD tried each compensating vacancy or guest anion on each site in turn, separately in each stress-free phase. The layered structure is the wurtzite's own cell, relaxed with each column's mean buckling held at zero, so it needn't be a minimum. Two cells' levels are lined up by the mean electrostatic potential at their O atoms. There is no vibrational, surface or interface energy.", "known_errors": ["The checks against measurements give mean differences, for r²SCAN+rVV10 unless another method is named. Our marks were set beforehand. A value's is in brackets, and changes between compositions or stresses have to be within 50% of their size, with 80% going the right way.", "The lattice constant a, against AlScN and GaScN films: 0.8% off on 13 values (mark 1%); the changes are 31% off; 9 of 9 go the right way. This met our marks.", "The ratio c/a, against AlScN, AlBN, GaScN and ZnMgO films: 0.9% off on 20 values (mark 1.5%); the changes are 33% off; 12 of 12 go the right way. This met our marks.", "The HSE06 gap, against AlScN, AlBN, AlYN and ZnMgO films: 12% off on 13 values (mark 10%); the changes are 39% off; 7 of 8 go the right way. This missed our marks.", "The dopant's share past which rock salt is lower than wurtzite, against where it first appears in films: 33% off on 4 values (mark 25%). This missed our marks. It's 49% against 35 to 40% in AlScN, 37% against 58% in ZnMgO, and 19% against 30% in AlCrN.", "Other dopants weren't checked, nor the effects of vacancies or strain.", "VASP's r²SCAN+rVV10 differs by 1% on 7 energies (of 339 meV per formula unit on average).", "In undoped crystals, on 33 energies (of 350 meV per formula unit on average), the differences from the RPA are 3% for r²SCAN+rVV10, 5% for r²SCAN, 9% for PBEsol, 6% for LDA and 4% for HSE06.", "A doped cell's stress-free phases are searched twice, the second time harder. So a lower form may remain.", "Another quasi-random arrangement of the dopants changed 36 energies between phases by 5% on average, and 27 meV per formula unit at most."], "energy_over_the_wurtzite_phase_meV_per_formula_unit": {"layered hexagonal (held flat)": {"r²SCAN+rVV10": 116.3, "r²SCAN": 126.8, "PBEsol": 128.0, "LDA": 131.6, "HSE06": 138.7, "methods_agree_on_the_sign": "yes"}, "rock salt": {"r²SCAN+rVV10": 173.3, "r²SCAN": 226.8, "PBEsol": 240.6, "LDA": 234.7, "HSE06": 283.3, "methods_agree_on_the_sign": "yes"}, "zinc blende": {"r²SCAN+rVV10": 16.1, "r²SCAN": 16.6, "PBEsol": 12.9, "LDA": 12.0, "HSE06": 21.4, "methods_agree_on_the_sign": "yes"}}, "lowest_of_these": {"r²SCAN+rVV10": "wurtzite", "r²SCAN": "wurtzite", "PBEsol": "wurtzite", "LDA": "wurtzite", "HSE06": "wurtzite"}, "changes": {"from": "ZnO, stress-free", "the layered hexagonal (held flat) phase's energy over the wurtzite phase's, in meV per formula unit": {"r²SCAN+rVV10": 8.7, "r²SCAN": 8.0, "PBEsol": 6.3, "LDA": 7.2, "HSE06": 7.5, "methods_agree_on_the_sign": "yes"}, "the rock salt phase's energy over the wurtzite phase's, in meV per formula unit": {"r²SCAN+rVV10": 21.6, "r²SCAN": 20.9, "PBEsol": 16.4, "LDA": 18.0, "HSE06": 19.9, "methods_agree_on_the_sign": "yes"}, "the zinc blende phase's energy over the wurtzite phase's, in meV per formula unit": {"r²SCAN+rVV10": -1.3, "r²SCAN": -1.4, "PBEsol": -1.1, "LDA": -1.2, "HSE06": -1.5, "methods_agree_on_the_sign": "too close to tell"}, "the wurtzite phase's gap, in eV": {"r²SCAN+rVV10": -0.01, "r²SCAN": -0.02, "PBEsol": -0.02, "LDA": -0.02, "HSE06": -0.11, "methods_agree_on_the_sign": "too close to tell"}, "the wurtzite phase's last filled and first empty levels, in eV": {"HSE06": [0.12, 0.02]}}, "phases": {"wurtzite": {"search": "PET-MAD relaxed 91 starts, of which 91 kept this phase, and r²SCAN+rVV10 refined 2.", "r²SCAN+rVV10": {"a_A": 3.236, "c_A": 5.217, "c_over_a": 1.612, "mean_u": 0.3793, "least_and_most_buckling_of_a_column_A": [0.48, 0.64], "volume_per_cation_site_A3": 23.66, "by_element": {"Zn": {"coordination": 4.0, "bond_A": 1.971, "bader_charge_e": 1.28}, "O": {"coordination": 4.0, "bond_A": 1.969, "bader_charge_e": -1.29}, "S": {"coordination": 4.0, "bond_A": 2.242, "bader_charge_e": -1.0}}}, "r²SCAN": {"a_A": 3.246, "c_A": 5.233}, "PBEsol": {"a_A": 3.24, "c_A": 5.233}, "LDA": {"a_A": 3.198, "c_A": 5.173}, "gap_eV": {"r²SCAN+rVV10": 1.2, "r²SCAN": 1.24, "PBEsol": 0.7, "LDA": 0.79, "HSE06": 2.46}, "lowest_sites_found": [{"what": "S", "bonded_sites": ["Zn", "Zn", "Zn", "Zn"]}]}, "layered hexagonal (held flat)": {"r²SCAN+rVV10": {"a_A": 3.422, "c_A": 4.48, "c_over_a": 1.309, "mean_u": 0.5, "least_and_most_buckling_of_a_column_A": [0.0, 0.0], "volume_per_cation_site_A3": 22.72, "by_element": {"Zn": {"coordination": 4.3, "bond_A": 2.024, "bader_charge_e": 1.3}, "O": {"coordination": 4.3, "bond_A": 2.022, "bader_charge_e": -1.31}, "S": {"coordination": 4.8, "bond_A": 2.274, "bader_charge_e": -1.01}}}, "r²SCAN": {"a_A": 3.427, "c_A": 4.509}, "PBEsol": {"a_A": 3.419, "c_A": 4.521}, "LDA": {"a_A": 3.38, "c_A": 4.455}, "gap_eV": {"r²SCAN+rVV10": 1.28, "r²SCAN": 1.33, "PBEsol": 0.79, "LDA": 0.88, "HSE06": 2.43}, "last_filled_and_first_empty_levels'_shifts_from_the_wurtzite_phase_eV": {"HSE06": [0.08, 0.04]}}, "rock salt": {"search": "PET-MAD relaxed 91 starts, of which 91 kept this phase, and r²SCAN+rVV10 refined 2.", "r²SCAN+rVV10": {"a_A": 4.273, "volume_per_cation_site_A3": 19.51, "by_element": {"Zn": {"coordination": 5.9, "bond_A": 2.133, "bader_charge_e": 1.33}, "O": {"coordination": 6.0, "bond_A": 2.131, "bader_charge_e": -1.34}, "S": {"coordination": 6.0, "bond_A": 2.296, "bader_charge_e": -1.03}}}, "r²SCAN": {"a_A": 4.286}, "PBEsol": {"a_A": 4.283}, "LDA": {"a_A": 4.231}, "gap_eV": {"r²SCAN+rVV10": 1.47, "r²SCAN": 1.47, "PBEsol": 0.79, "LDA": 0.99, "HSE06": 2.57}, "last_filled_and_first_empty_levels'_shifts_from_the_wurtzite_phase_eV": {"HSE06": [0.13, 0.23]}, "lowest_sites_found": [{"what": "S", "bonded_sites": ["Zn", "Zn", "Zn", "Zn", "Zn", "Zn"]}]}, "zinc blende": {"search": "PET-MAD relaxed 91 starts, of which 91 kept this phase, and r²SCAN+rVV10 refined 2.", "r²SCAN+rVV10": {"a_A": 4.555, "volume_per_cation_site_A3": 23.63, "by_element": {"Zn": {"coordination": 4.0, "bond_A": 1.97, "bader_charge_e": 1.27}, "O": {"coordination": 4.0, "bond_A": 1.968, "bader_charge_e": -1.28}, "S": {"coordination": 4.0, "bond_A": 2.243, "bader_charge_e": -0.99}}}, "r²SCAN": {"a_A": 4.569}, "PBEsol": {"a_A": 4.563}, "LDA": {"a_A": 4.506}, "gap_eV": {"r²SCAN+rVV10": 1.11, "r²SCAN": 1.15, "PBEsol": 0.62, "LDA": 0.7, "HSE06": 2.38}, "last_filled_and_first_empty_levels'_shifts_from_the_wurtzite_phase_eV": {"HSE06": [-0.03, -0.11]}, "lowest_sites_found": [{"what": "S", "bonded_sites": ["Zn", "Zn", "Zn", "Zn"]}]}}, "r²SCAN+rVV10_structure_of_the_wurtzite_phase": {"cell_A": [[9.708, 0.0, 0.0], [0.0, 11.21, 0.0], [0.0, 0.0, 10.435]], "fractional_positions": {"Zn": "0.9999 0.0000 0.0004; 0.1681 0.2489 0.9994; 0.0001 0.1654 0.2510; 0.1685 0.4162 0.2484; 0.9999 0.0003 0.5019; 0.1639 0.2519 0.5018; 0.0000 0.1666 0.7521; 0.1664 0.4171 0.7523; 0.9999 0.4988 0.0009; 0.1658 0.7494 0.9997; 0.0001 0.6627 0.2510; 0.1624 0.9126 0.2513; 0.9999 0.4991 0.5003; 0.1653 0.7497 0.5018; 0.0001 0.6657 0.7506; 0.1659 0.9162 0.7516; 0.3323 0.0012 0.9998; 0.5000 0.2502 0.9713; 0.3134 0.1554 0.2595; 0.5000 0.4395 0.2591; 0.3329 0.9959 0.5017; 0.4999 0.2505 0.4943; 0.3316 0.1653 0.7412; 0.5001 0.4193 0.7410; 0.3351 0.5003 0.9998; 0.4999 0.7508 0.0008; 0.3316 0.6728 0.2507; 0.5001 0.9189 0.2489; 0.3296 0.5026 0.5012; 0.4999 0.7502 0.5009; 0.3332 0.6676 0.7513; 0.5001 0.9160 0.7526; 0.6676 0.0012 0.9998; 0.8318 0.2489 0.9994; 0.6868 0.1553 0.2594; 0.8316 0.4163 0.2484; 0.6670 0.9959 0.5017; 0.8359 0.2519 0.5018; 0.6686 0.1653 0.7412; 0.8337 0.4171 0.7523; 0.6648 0.5003 0.9998; 0.8340 0.7493 0.9997; 0.6685 0.6727 0.2507; 0.8378 0.9125 0.2513; 0.6703 0.5026 0.5012; 0.8346 0.7496 0.5018; 0.6669 0.6676 0.7513; 0.8343 0.9162 0.7516", "O": "0.0001 0.9998 0.1900; 0.1621 0.2497 0.1890; 0.9999 0.1661 0.4401; 0.1666 0.4168 0.4383; 0.0001 0.0004 0.6909; 0.1645 0.2515 0.6900; 0.9999 0.1665 0.9408; 0.1677 0.4164 0.9414; 0.0001 0.4977 0.1899; 0.1631 0.7487 0.1889; 0.9999 0.6656 0.4405; 0.1651 0.9157 0.4405; 0.0001 0.4995 0.6898; 0.1660 0.7499 0.6907; 0.9999 0.6651 0.9397; 0.1660 0.9161 0.9405; 0.3283 0.9940 0.1896; 0.3293 0.1641 0.4471; 0.4999 0.4217 0.4468; 0.3333 0.9968 0.6900; 0.5001 0.2503 0.6863; 0.3295 0.1644 0.9302; 0.4999 0.4211 0.9301; 0.3302 0.5075 0.1895; 0.5001 0.7517 0.1902; 0.3327 0.6687 0.4401; 0.4999 0.9164 0.4386; 0.3305 0.5018 0.6896; 0.5001 0.7498 0.6903; 0.3335 0.6677 0.9403; 0.4999 0.9179 0.9417; 0.6719 0.9939 0.1896; 0.8380 0.2497 0.1890; 0.6706 0.1641 0.4470; 0.8333 0.4168 0.4383; 0.6668 0.9968 0.6900; 0.8356 0.2515 0.6900; 0.6705 0.1643 0.9301; 0.8322 0.4164 0.9414; 0.6699 0.5074 0.1895; 0.8370 0.7486 0.1889; 0.6672 0.6687 0.4401; 0.8348 0.9157 0.4404; 0.6696 0.5018 0.6896; 0.8341 0.7499 0.6907; 0.6664 0.6677 0.9403; 0.8339 0.9161 0.9405", "S": "0.5001 0.2510 0.1875"}}, "run_times": ["one phase's search with PET-MAD, and its r²SCAN+rVV10 relaxations in our DFT code, 6 runs (96 atoms): 146 to 724 s each on 8 vCPUs (AMD EPYC 9755, Intel Xeon).", "one route's r²SCAN+rVV10 relaxations and elastic bands in our DFT code, with starts and steps from PET-MAD (96 atoms): 692 s on 8 vCPUs (AMD EPYC 9755).", "r²SCAN+rVV10 single points in our DFT code, with a search for lower electronic states and Bader charges (96 atoms): 626 s on 8 vCPUs (AMD EPYC 9755).", "the phases, bands and saddle relaxed again in r²SCAN, in our DFT code, with steps from PET-MAD (96 atoms): 551 s on 8 vCPUs (AMD EPYC 9755).", "r²SCAN single points in our DFT code, with a search for lower electronic states (96 atoms): 183 s on 8 vCPUs (AMD EPYC 9755).", "the phases, bands and saddle relaxed again in PBEsol, in our DFT code, with steps from PET-MAD (96 atoms): 343 s on 8 vCPUs (AMD EPYC 9755).", "PBEsol single points in our DFT code, with a search for lower electronic states (96 atoms): 234 s on 8 vCPUs (AMD EPYC 9755).", "the phases, bands and saddle relaxed again in LDA, in our DFT code, with steps from PET-MAD (96 atoms): 470 s on 8 vCPUs (AMD EPYC 9755).", "LDA single points in our DFT code, with a search for lower electronic states (96 atoms): 146 s on 8 vCPUs (AMD EPYC 9755).", "HSE06 single points in our DFT code, with a search for lower electronic states (96 atoms): 42 s on one H100."]}